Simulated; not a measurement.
{"formula": "SrMg2CoGa", "space_group": "P4/mmm", "property": "orbital make-up of the electronic states", "method": {"name": "r²SCAN, with Löwdin's projections of the states", "program": "our DFT code", "known_error": "In our tests on 61 crystals, our DFT code and VASP agreed within 0.05 eV on a centre and 1 point on a share nine times in ten, but another choice of orbitals often changes a share by 10 to 60% of itself, and typically moves a centre by 0.1 eV, or by 0.3 for an early metal's d and 0.7 for a metal's p."}, "notes": ["Our DFT code projects the states on free atoms' orbitals, made orthogonal by Löwdin's method, and our own script averages over energy, so counts and shares are approximate.", "A shell's centre is the mean energy of the middle 80% of its filled states, over all its element's atoms, and its marks are the means around their 10% and 90% points. Its count includes its share of the bonds, so a formally empty shell has one too.", "Energies are from the Fermi level, and states are counted down to −12 eV, or −17 for Ga 4s and Ga 4p. A shell may have gaps between its marks, so its centre is a mean and needn't be a level. Weight in a distant band can pull a mark far out, and the centre too.", "Densities of states are of both spins, and are converged to about 5%, except beside narrow peaks and in dips. Those at the Fermi level are averaged over about 0.1 eV, so beside a steep edge they take in its tail.", "The rest of the states lies in shells that aren't named, such as most elements' outer s, or in no orbital, as between the atoms. Most metals' empty p shells aren't projected on, so their neighbours' counts and shares take in part of that weight.", "The empty d shell of Sr is projected on for the shares, and not for the counts.", "The d shell of Sr is wide enough to take in part of the neighbours' states, so its weight at the Fermi level can be too high.", "The remaining notes are on the crystal's structure and ground state.", "r²SCAN puts the magnetic metals Cr, Fe and Co too low in energy beside many of their compounds, so one that has been made can seem unstable, most of all where that element is among its competing phases.", "r²SCAN can give a metal moments that are too large, or that the real one lacks, and can choose the wrong order."], "values": {"filled_shells": {"Co 3d": {"electrons_per_atom": 8.1, "centre_eV": -2.06, "lower_mark_eV": -2.9, "upper_mark_eV": -1.1}, "Ga 4s": {"electrons_per_atom": 1.6, "centre_eV": -6.24, "lower_mark_eV": -7.5, "upper_mark_eV": -3.3}, "Ga 4p": {"electrons_per_atom": 3.2, "centre_eV": -2.22, "lower_mark_eV": -4.2, "upper_mark_eV": -0.8}}, "states_at_the_fermi_level_per_eV_per_atom": 0.35, "mean_states_per_eV_per_atom_in_ranges_from_the_fermi_level": {"−1.5 to 0 eV": 0.64, "−0.3 to 0 eV": 0.25, "0 to 0.3 eV": 0.58, "0 to 1.5 eV": 0.48}, "shares_at_the_fermi_level_percent": {"Sr 4d": 46, "Co 3d": 26, "Ga 4p": 12, "Ga 4s": 1, "the rest": 15}, "states_at_the_fermi_level_per_eV_per_atom_of_its_element": {"Sr 4d": 0.8, "Co 3d": 0.46, "Ga 4s": 0.013, "Ga 4p": 0.21}}, "structure": {"cell": {"a": 4.906, "c": 4.673}, "sites": [["Sr", "1a", 0, 0, 0], ["Mg", "2e", 0, 0.5, 0.5], ["Co", "1d", 0.5, 0.5, 0.5], ["Ga", "1c", 0.5, 0.5, 0]], "relaxed_in": "r²SCAN", "starting_structure": "a calculated one from the Alexandria database"}, "ground_state": {"method": "r²SCAN", "program": "our DFT code", "energy_above_hull_meV_per_atom": 147, "magnetic_order": "antiferromagnetic"}, "notes_on_the_results": {"notes": ["Within 1.5 eV of the Fermi level the density of states, per eV and atom and averaged over about 0.1 eV, is highest (1.55) at −1.45 eV. It stays above half of that from −1.83 to −1.07 eV, which reaches beyond those 1.5 eV. Within 1.5 eV of the Fermi level it is lowest (0.21) at −0.20 eV."]}, "run_times": {"this_property": ["Our DFT code, r²SCAN single point with density of states, 2 runs (10 atoms, 7×7×7 k-mesh, 14×14×14 k-mesh for the density of states, spin-polarised): 39 to 42 s each on 16 vCPUs (AMD EPYC).", "Of these, the runs added for the analysis of the shells (methods run: r²SCAN) used 11 vCPU-minutes.", "Of these, the runs added for the analysis of the Fermi level (methods run: r²SCAN) used 10 vCPU-minutes.", "A calculation may also rest on runs that weren't added for it."]}}